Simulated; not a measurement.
{"formula": "Y2AgGa3", "space_group": "P3m1", "property": "orbital make-up of the electronic states", "method": {"name": "r²SCAN, with Löwdin's projections of the states", "program": "our DFT code", "known_error": "In our tests on 61 crystals, our DFT code and VASP agreed within 0.05 eV on a centre and 1 point on a share nine times in ten, but another choice of orbitals often changes a share by 10 to 60% of itself, and typically moves a centre by 0.1 eV, or by 0.3 for an early metal's d and 0.7 for a metal's p."}, "notes": ["Our DFT code projects the states on free atoms' orbitals, made orthogonal by Löwdin's method, and our own script averages over energy, so counts and shares are approximate.", "A shell's centre is the mean energy of the middle 80% of its filled states, over all its element's atoms, and its marks are the means around their 10% and 90% points. Its count includes its share of the bonds, so a formally empty shell has one too.", "Energies are from the Fermi level, and states are counted down to −12 eV, or −17 for Y 4d, Ga 4s and Ga 4p. A shell may have gaps between its marks, so its centre is a mean and needn't be a level. Weight in a distant band can pull a mark far out, and the centre too.", "Densities of states are of both spins, and are converged to about 5%, except beside narrow peaks and in dips. Those at the Fermi level are averaged over about 0.1 eV, so beside a steep edge they take in its tail.", "The rest of the states lies in shells that aren't named, such as most elements' outer s, or in no orbital, as between the atoms. Most metals' empty p shells aren't projected on, so their neighbours' counts and shares take in part of that weight.", "The d shell of Y is wide enough to take in part of the neighbours' states, so its weight in the filled states and at the Fermi level can be too high."], "caution": "The crystal's structure or ground state is in some doubt; see the notes after the results.", "values": {"filled_shells": {"Y 4d": {"electrons_per_atom": 2.1, "centre_eV": -2.42, "lower_mark_eV": -6.7, "upper_mark_eV": -0.5}, "Ag 4d": {"electrons_per_atom": 9.7, "centre_eV": -5.41, "lower_mark_eV": -6.0, "upper_mark_eV": -4.6}, "Ga 4s": {"electrons_per_atom": 1.1, "centre_eV": -6.8, "lower_mark_eV": -8.9, "upper_mark_eV": -3.1}, "Ga 4p": {"electrons_per_atom": 2.3, "centre_eV": -2.69, "lower_mark_eV": -6.6, "upper_mark_eV": -0.8}}, "states_at_the_fermi_level_per_eV_per_atom": 0.21, "mean_states_per_eV_per_atom_in_ranges_from_the_fermi_level": {"−1.5 to 0 eV": 0.48, "−0.3 to 0 eV": 0.21, "0 to 0.3 eV": 0.25, "0 to 1.5 eV": 0.45}, "shares_at_the_fermi_level_percent": {"Y 4d": 57, "Ga 4p": 30, "Ga 4s": 4, "Ag 4d": 3, "the rest": 6}, "states_at_the_fermi_level_per_eV_per_atom_of_its_element": {"Y 4d": 0.36, "Ag 4d": 0.039, "Ga 4s": 0.015, "Ga 4p": 0.12}}, "structure": {"cell": {"a": 4.461, "c": 7.268}, "sites": [["Y", "1a", 0, 0, 0], ["Y", "1a", 0, 0, 0.481], ["Ag", "1b", "1/3", "2/3", 0.2077], ["Ga", "1b", "1/3", "2/3", 0.7857], ["Ga", "1c", "2/3", "1/3", 0.2715], ["Ga", "1c", "2/3", "1/3", 0.6906]], "relaxed_in": "r²SCAN", "starting_structure": "a calculated one from the Materials Project"}, "ground_state": {"method": "r²SCAN", "program": "our DFT code", "energy_above_hull_meV_per_atom": 27, "magnetic_order": "none"}, "notes_on_the_results": {"notes": ["Within 1.5 eV of the Fermi level the density of states, per eV and atom and averaged over about 0.1 eV, is highest (0.75) at −0.75 eV. It stays above half of that from −2.38 to −0.48 eV, which reaches beyond those 1.5 eV. Within 1.5 eV of the Fermi level it is lowest (0.20) at −0.05 eV.", "The remaining notes are on the crystal's structure and ground state.", "Another structure of this formula, one built by analogy with a form of Er₂CoGa₃, in space group P6_3/mmc, lies 9 meV per atom below the crystal."]}, "run_times": {"this_property": ["Our DFT code, r²SCAN single point with density of states (6 atoms, 405 k-points, 2,601-point k-mesh for the density of states): 17 s on 16 vCPUs (Intel Xeon)."]}}